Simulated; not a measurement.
{"formula": "Ca2Pd4CuAs3", "space_group": "P-4m2", "property": "relaxed structure and formation energy", "method": {"name": "r²SCAN", "program": "dft", "known_error": "On compounds other than oxides and halides in our tests, it missed measured formation enthalpies by 0.06 eV per atom and volumes by 1.6% on average. Its competing phases and elements may have used any of our builds. Put on one zero, their energies agreed within 0.13 meV per atom in nine of ten, but about one magnetic run in fifty ended in another state."}, "notes": ["A learned potential took the relaxation's first steps, and DFT finished it. No distortion of lower symmetry was looked for, except any that an order of spins or orbitals brings, so the crystal may be unstable against one.", "The hull is built from a list of measured and predicted phases of these elements, in the same method. Most of those were relaxed by a learned potential and then loosely by DFT, which in a few left the potential's cell as it was.", "In our tests the cohesive energies of 22 transition metals missed by 0.4 eV per atom on average, and a compound carries its elements' errors in proportion.", "The states at the Fermi level are averaged over about 0.1 eV.", "A label such as Pd1 counts that element's sites, in the structure's order.", "Our list of phases has no other structure of this formula, so none was compared."], "structure": {"cell": {"a": 4.266, "c": 10.145}, "sites": [["Ca", "2g", 0, 0.5, 0.2531], ["Pd", "1a", 0, 0, 0], ["Pd", "1b", 0.5, 0.5, 0], ["Pd", "2g", 0, 0.5, 0.6259], ["Cu", "1c", 0.5, 0.5, 0.5], ["As", "1d", 0, 0, 0.5], ["As", "2g", 0, 0.5, 0.8637]], "relaxed_in": "r²SCAN", "before_relaxation": {"source": "a calculated one from the Alexandria database", "space_group": "P-4m2", "cell": {"a": 4.332, "c": 10.14}, "sites": [["Ca", "2g", 0, 0.5, 0.2538], ["Pd", "1a", 0, 0, 0], ["Pd", "1b", 0.5, 0.5, 0], ["Pd", "2g", 0, 0.5, 0.6263], ["Cu", "1c", 0.5, 0.5, 0.5], ["As", "1d", 0, 0, 0.5], ["As", "2g", 0, 0.5, 0.866]]}}, "values": {"formation_energy_eV_per_atom": -0.727, "energy_above_hull_meV_per_atom": 58, "cohesive_energy_eV_per_atom": 4.03, "band_gap_eV": 0.0, "states_at_fermi_level_per_eV_per_atom": 0.47, "unenhanced_sommerfeld_coefficient_mJ_per_K2_per_mol_of_atoms": 1.12, "density_g_per_cm3": 7.14, "volume_Å3_per_atom": 18.46, "magnetic_order": "none", "dimensions_of_bonding": 3, "is_polar": false, "nearest_neighbours_Å": {"Pd–As": 2.41, "Pd–Cu": 2.49, "Ca–As": 3.24}, "neighbours": {"Ca": "6 As (4 at 3.24 and 2 at 3.29 Å), 8 Pd (4 at 3.26 and 4 at 3.34 Å) and 2 Cu at 3.29 Å [CaAs₆ trigonal prism]", "Pd1 and Pd2": "4 As at 2.54 Å and 4 Pd at 3.02 Å [PdAs₄ tetrahedron, angles 107 to 114°]", "Pd3": "3 As (1 at 2.41 and 2 at 2.49 Å) and 2 Cu at 2.49 Å [PdAs₃, flat, with angles of 118 and 121°]", "Cu": "4 Pd at 2.49 Å and 4 As at 3.02 Å", "As1": "4 Pd at 2.49 Å, 4 Cu at 3.02 Å and 4 Ca at 3.29 Å", "As2": "5 Pd (1 at 2.41 and 4 at 2.54 Å) and 4 Ca at 3.24 Å"}, "lowest_mixture_of_other_formulas": [{"formula": "CaPd3As2", "space_group": "C2/m", "share_of_atoms": 0.6, "formation_energy_eV_per_atom": -0.775, "structure_is_from": "Alexandria"}, {"formula": "CaPdAs", "space_group": "P-6m2", "share_of_atoms": 0.225, "formation_energy_eV_per_atom": -1.058, "structure_is_by_analogy": true}, {"formula": "PdCu3", "space_group": "P4/mmm", "share_of_atoms": 0.1, "formation_energy_eV_per_atom": -0.102, "structure_is_from": "the Materials Project"}, {"formula": "CaCuAs", "space_group": "P6_3/mmc", "share_of_atoms": 0.075, "formation_energy_eV_per_atom": -0.946, "structure_is_from": "the Materials Project"}], "energy_above_that_mixture_meV_per_atom": 58}, "notes_on_the_results": {"notes": ["Through its 6 As, Ca shares faces with 2 Ca, edges with 2 Ca, 9 Pd and 2 Cu, and corners with 8 Ca (Ca–As–Ca 125 to 137°), 10 Pd and 4 Cu. Through their 4 As, Pd1 and Pd2 each share edges with 4 Ca and 4 Pd, and corners with 8 Ca and 8 Pd (Pd–As–Pd 114 to 123°). Through its 3 As, Pd3 shares edges with 5 Ca and 2 Cu, and corners with 2 Ca, 10 Pd (Pd–As–Pd 105 to 123°) and 4 Cu. Through its 4 As, Cu shares edges with 4 Ca, 4 Pd and 4 Cu, and corners with 8 Ca, 8 Pd and 4 Cu (Cu–As–Cu 180°).", "The formation energy is relative to fcc Ca, fcc Pd (ferromagnetic in r²SCAN, unlike the real metal; the moments lower that metal by about 10 meV per Pd atom), fcc Cu and black As (not its usual form).", "No lower state came from starting with parallel or opposed spins."]}, "run_times": {"relaxation_and_ground_state": ["The learned potential PET-MAD, first guess at the structure, which DFT may not use (10 atoms): 14 s on 4 vCPUs (AMD EPYC).", "r²SCAN single point, 9 runs (10 atoms): from 9 s (196 k-points, light settings) to 29 s (486 k-points) on 4 vCPUs (AMD EPYC), summing to 2.7 min.", "r²SCAN single point, 3 runs (20 atoms, spin-polarised, light settings): from 19 s (98 k-points) to 45 s (128 k-points) on 16 vCPUs (AMD EPYC), summing to 86 s.", "r²SCAN relaxation (10 atoms, 196 k-points, 5 steps): 29 s on 4 vCPUs (AMD EPYC).", "r²SCAN single point with band energies (10 atoms, 256 k-points, bands at 126 k-points): 17 s on 16 vCPUs (AMD EPYC).", "Together these used 41 vCPU-minutes."]}}